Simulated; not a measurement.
{"formula": "Ta2MoSe6", "space_group": "C2/m", "property": "one free layer's structure and bands, and the energy to peel it off the crystal", "method": {"name": "r²SCAN+rVV10", "program": "dft", "known_error": "In our tests its exfoliation energies lay within the wide scatter of measurements for three crystals and 35% under the one measurement for a fourth, and of gapless layers only graphene has been compared, whose work function it put 0.3 eV too low."}, "notes": ["The layer's values leave out spin–orbit coupling.", "The shortest contact between the crystal's layers is Se–Se.", "The layer was relaxed with about 14 Å of vacuum between its images, keeping its symmetry, and wasn't tested for distortions or unstable vibrations. Its cell is converged to about 0.3% by its stress, with any steps made between relaxations in fixed cells.", "The space group and the ground state are the bulk crystal's, as are the sizes of the errors in the later notes, though their warnings about the method hold for the layer too."], "caution": "Some of these results are doubtful; see the notes after them.", "structure": {"free_layer": {"layer_group_in_its_standard_setting": "c2/m11", "cell": {"a": 3.446, "b": 9.041, "gamma": 100.99}, "columns": ["element", "x", "y", "height_Å"], "atoms": [["Ta", 0.3532, 0.7064, -0.028], ["Ta", 0.6468, 0.2936, 0.028], ["Mo", 0.0, 0.0, 0.0], ["Se", 0.89, 0.7801, -1.77], ["Se", 0.5491, 0.0982, -1.735], ["Se", 0.2206, 0.4413, -1.425], ["Se", 0.7794, 0.5587, 1.425], ["Se", 0.4509, 0.9018, 1.735], ["Se", 0.11, 0.2199, 1.77]], "relaxed_in": "r²SCAN+rVV10"}, "bulk_crystal": {"cell": {"a": 16.447, "b": 3.451, "c": 7.513, "beta": 111.26}, "sites": [["Ta", "4i", 0.3527, 0, 0.7082], ["Mo", "2a", 0, 0, 0], ["Se", "4i", 0.1681, 0, 0.0647], ["Se", "4i", 0.1734, 0, 0.567], ["Se", "4i", 0.4912, 0, 0.2504]], "relaxed_in": "r²SCAN+rVV10", "starting_structure": "a calculated one from the Alexandria database"}}, "values": {"exfoliation_energy_meV_per_Å2": 22.6, "exfoliation_energy_meV_per_atom": 77, "exfoliation_energy_from_a_better_stacking_meV_per_Å2": 23.9, "layer_band_gap_eV": 0.0, "layer_work_function_eV": 5.33, "layer_magnetic_order": "none", "layer_thickness_between_outermost_nuclei_Å": 3.54, "layer_strain_when_freed_percent": {"least": -0.3, "greatest": -0.1}, "layer_spacing_in_the_crystal_Å": 6.47, "shortest_contact_between_layers_Å": 3.62}, "ground_state": {"method": "r²SCAN+rVV10", "program": "dft", "energy_above_hull_meV_per_atom": 50, "magnetic_order": "none"}, "notes_on_the_results": {"notes": ["By an estimate from runs of rigid layers, the crystal would gain 1.3 meV/Å² by sliding its layers to another stacking.", "The layer's bands touch or nearly do, so in this method any gap is under 0.05 eV."]}, "run_times": {"this_property": ["r²SCAN+rVV10 single point, 13 runs (9 atoms): from 12 s (96 k-points, cell with vacuum) to 42 s (1,056 k-points) on 16 vCPUs (AMD EPYC), summing to 6.7 min.", "r²SCAN+rVV10 relaxation in a fixed cell, 4 runs (9 atoms, 96 k-points, cell with vacuum): from 21 s (6 steps) to 22 s (5 steps) on 16 vCPUs (AMD EPYC), summing to 86 s.", "r²SCAN+rVV10 single point with band energies (9 atoms, 96 k-points, bands at 116 k-points, cell with vacuum): 33 s on 16 vCPUs (AMD EPYC).", "Together these used 2.3 vCPU-hours."]}}